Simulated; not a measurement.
{"formula": "CdFe3(CO3)4", "space_group": "P1", "property": "Bader charges", "method": {"name": "r²SCAN+U (U = 2.5 eV on Fe), with Bader's analysis of the density", "program": "our DFT code", "known_error": "In our tests on over 100 crystals, our DFT code's and VASP's mean charges of an element differed by 0.01 e in the median, and by about 0.3 e at most, in perchlorates, where our DFT code's match a calculation with all the electrons."}, "notes": ["A Bader charge is not an oxidation state: in a salt it's usually smaller, and in an alloy it also counts how the atoms share the space.", "Our own script averages the atoms' charges, and gives any maximum of the density on a bond between two like atoms of a non-metal or metalloid to those atoms.", "The remaining notes are on the crystal's structure and ground state.", "In our tests on oxides, the gap in r²SCAN with a U missed measured ones by 0.5 eV on average, and was about as often too wide as too narrow.", "r²SCAN+U can choose the wrong magnetic order, or give one to a crystal that really has none.", "With a U, an order of the d orbitals can distort a crystal far more than it really does."], "caution": "The crystal's structure or ground state is in some doubt; see the notes after the results.", "values": {"mean_charges_e": {"Cd": 1.44, "Fe": 1.56, "C": 2.39, "O": -1.31}, "mean_basin_volumes_Å3": {"Cd": 14.8, "Fe": 9.8, "C": 2.9, "O": 12.9}}, "structure": {"cell": {"a": 6.066, "b": 6.16, "c": 6.176, "alpha": 103.11, "beta": 102.95, "gamma": 102.38}, "sites": [["Cd", "1a", 0, 0, 0], ["Fe", "1a", 0.4635, 0.0012, 0.5375], ["Fe", "1a", 0.5348, 0.4597, 0.9958], ["Fe", "1a", 0.999, 0.5327, 0.4662], ["C", "1a", 0.0364, 0.4976, 0.9621], ["C", "1a", 0.4997, 0.499, 0.5004], ["C", "1a", 0.5006, 0.9611, 0.0371], ["C", "1a", 0.9628, 0.0372, 0.5006], ["O", "1a", 0.0277, 0.6249, 0.8241], ["O", "1a", 0.098, 0.904, 0.5018], ["O", "1a", 0.1817, 0.3724, 0.9741], ["O", "1a", 0.3596, 0.6287, 0.4968], ["O", "1a", 0.3727, 0.9723, 0.1774], ["O", "1a", 0.4994, 0.0938, 0.9045], ["O", "1a", 0.4993, 0.3643, 0.6311], ["O", "1a", 0.6293, 0.8203, 0.0264], ["O", "1a", 0.6396, 0.505, 0.3726], ["O", "1a", 0.821, 0.0292, 0.6279], ["O", "1a", 0.8988, 0.493, 0.0916], ["O", "1a", 0.9707, 0.1756, 0.3735]], "relaxed_in": "r²SCAN+U (U = 2.5 eV on Fe)", "starting_structure": "a calculated one from the Alexandria database"}, "ground_state": {"method": "r²SCAN+U", "program": "our DFT code", "energy_above_hull_meV_per_atom": 26, "magnetic_order": "ferrimagnetic"}, "notes_on_the_results": {"notes": ["The remaining notes are on the crystal's structure and ground state.", "The crystal's structure is within 0.1 Å of space group C2.", "The crystal's relaxation began in space group R32 with 20 atoms in the primitive cell, and didn't keep that symmetry."]}, "run_times": {"this_property": ["Our DFT code, r²SCAN+U single point with Bader charges (20 atoms, 6×6×6 k-mesh, spin-polarised): 2.5 min on 16 vCPUs (Intel Xeon)."]}}